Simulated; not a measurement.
{"series": "Capture at the (-1/-2) level of defects on a site of Ca in fluorite CaF₂", "what_changes": "the atom that is put in", "about": "These values are gathered from the members' own records, and the series may have further members that aren't given here. A pair of members is compared in the methods that have both. The methods disagree on it if two put it in opposite orders, each by more than any stated margin, and it's otherwise too close to tell if one is within that margin. Signs are counted likewise. A percentage is null where the mean size is within the margin. Agreement between methods doesn't show that they're right.", "quantities": [{"quantity": "the level above the valence band, in eV", "methods_and_checks": ["DFT, in supercells of 120 to 224 sites, with the screened hybrid HSE06, r²SCAN with 1/ε∞ of exact exchange (DD-r²SCAN), the middle-range hybrid HISS and plain r²SCAN. Each has its own band edges and its own curves, along the line between the two charges' minima. A small v is a vacancy. HSE06's levels passed their lab check, missing 55 measured ones, mostly in Si, Ge and GaN, by 0.13 eV on average (10% of the gap), while HISS's and r²SCAN's failed it. HSE06's differences within a host missed by 0.14 eV, nearly their own mean size, its only three in oxides were about 0.4 eV too shallow, and no gate oxide or silicon nitride was checked."], "members": [{"member": "v_Ca", "note": "Its own record has further notes.", "HSE06": 1.86, "r²SCAN": 0.89}, {"member": "La_Ca", "note": "Its own record has further notes. It's outside the gap in r²SCAN.", "HSE06": 9.34, "DD-r²SCAN": 11.79, "HISS": 10.34, "r²SCAN": 8.21}], "agreement": {"margin": 0.03, "all methods": {"on_each_member's_sign": {"agree": 2, "disagree": 0}, "on_each_pair's_order": {"agree": 1, "disagree": 0}}, "r²SCAN against HSE06": {"on_each_member's_sign": {"agree": 2, "disagree": 0}, "on_each_pair's_order": {"agree": 1, "disagree": 0}, "mean_difference": -1.05, "mean_absolute_difference_as_percent_of_the_mean_size": 18.7, "mean_absolute_difference_in_changes_between_members_as_percent_of_their_mean_size": 2.1}}}, {"quantity": "the mean of the two charges' relaxation energies, in eV", "methods_and_checks": ["DFT, in supercells of 120 to 224 sites, with the screened hybrid HSE06, r²SCAN with 1/ε∞ of exact exchange (DD-r²SCAN), the middle-range hybrid HISS and plain r²SCAN. Each has its own band edges and its own curves, along the line between the two charges' minima. A small v is a vacancy. These missed their lab check: 20 in HSE06, mostly in GaN, were too large by 0.17 eV on average (53% of their mean), as an offset and not a factor, though changes within a host were good to 28%."], "members": [{"member": "v_Ca", "note": "Its own record has further notes. r²SCAN's rests on an extended curve.", "HSE06": 2.54}, {"member": "La_Ca", "note": "Its own record has further notes.", "HSE06": 1.13, "DD-r²SCAN": 1.11, "HISS": 1.16, "r²SCAN": 1.0}]}, {"quantity": "the classical barrier to capturing an electron, in eV, where the level is in the gap and the curves give one under 2.5", "methods_and_checks": ["DFT, in supercells of 120 to 224 sites, with the screened hybrid HSE06, r²SCAN with 1/ε∞ of exact exchange (DD-r²SCAN), the middle-range hybrid HISS and plain r²SCAN. Each has its own band edges and its own curves, along the line between the two charges' minima. A small v is a vacancy. These missed their lab check: half of 16 in HSE06 were 0.12 to 2.3 eV where the measured activation energy is under 0.09, so a high one doesn't show that the real capture is slow."], "members": [{"member": "v_Ca", "note": "Its own record has further notes."}, {"member": "La_Ca", "note": "Its own record has further notes.", "DD-r²SCAN": 0.0}]}]}